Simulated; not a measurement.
{"formula": "RbMn(CO3)2", "space_group": "P-1", "property": "Bader charges", "method": {"name": "r²SCAN+U (U = 1.7 eV on Mn), with Bader's analysis of the density", "program": "our DFT code", "known_error": "In our tests on over 100 crystals, our DFT code's and VASP's mean charges of an element differed by 0.01 e in the median, and by about 0.3 e at most, in perchlorates, where our DFT code's match a calculation with all the electrons."}, "notes": ["Sites are numbered by element in the order of the structure's list, and are given only where an element's atoms differ by 0.05 e or more.", "A Bader charge is not an oxidation state: in a salt it's usually smaller, and in an alloy it also counts how the atoms share the space.", "Our own script averages the atoms' charges, and gives any maximum of the density on a bond between two like atoms of a non-metal or metalloid to those atoms.", "The remaining notes are on the crystal's structure and ground state.", "In our tests on oxides, the gap in r²SCAN with a U missed measured ones by 0.5 eV on average, and was about as often too wide as too narrow.", "r²SCAN+U can choose the wrong magnetic order, or give one to a crystal that really has none."], "caution": "The crystal's structure or ground state is in some doubt; see the notes after the results.", "values": {"mean_charges_e": {"Rb": 0.9, "Mn": 1.93, "C": 2.37, "O": -1.26}, "charges_of_unlike_sites_e": {"O1": -1.24, "O2": -1.25, "O3": -1.3}, "mean_basin_volumes_Å3": {"Rb": 25.9, "Mn": 8.1, "C": 3.2, "O": 14.6}}, "structure": {"cell": {"a": 4.705, "b": 4.919, "c": 6.917, "alpha": 92.51, "beta": 107.42, "gamma": 118.16}, "sites": [["Rb", "1a", 0, 0, 0], ["Mn", "1g", 0, 0.5, 0.5], ["C", "2i", 0.449, 0.2416, 0.6753], ["O", "2i", 0.2066, 0.2975, 0.6798], ["O", "2i", 0.2696, 0.5244, 0.331], ["O", "2i", 0.4165, 0.9764, 0.6953]], "relaxed_in": "r²SCAN+U (U = 1.7 eV on Mn)", "starting_structure": "a guess, made by putting other elements into another crystal's structure, and relaxing or resizing it with learned potentials"}, "ground_state": {"method": "r²SCAN+U", "program": "our DFT code", "energy_above_hull_meV_per_atom": 0, "magnetic_order": "antiferromagnetic"}, "notes_on_the_results": {"notes": ["The basins leave out 2% of the cell, where the density is under 0.001 electrons per bohr³.", "The remaining notes are on the crystal's structure and ground state.", "Learned potentials relaxed some other structures of this formula and put them higher, and DFT didn't calculate them, so one may still be lower."]}, "run_times": {"this_property": ["Our DFT code, r²SCAN+U single point with Bader charges (20 atoms, 160 k-points, spin-polarised): 31 s on 16 vCPUs (Intel Xeon)."]}}